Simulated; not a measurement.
{"subject": "A step of wet etching: the Si–Ge bond of Si(GeH₃)(OH)F–GeH₃, attacked in water by HF, with 3 further water molecules", "context": "The cluster is a free molecule that stands for one site of SiGe, with no lattice to hold it. The etchant is met in dilute HF. Clusters and etchants are crossed systematically, so this needn't be a workable etch, and one step's rate isn't a film's etch rate.", "cluster_smiles": "O[Si:1](F)([GeH3])[GeH3:2]", "etchant_smiles": "[FH:3]", "numbered_atoms": "1 is the centre, 2 leaves it, and 3 or an atom like it attacks. Protons on N, O, S and halogens are free to move, so the names are of the starting forms.", "total_charge": 0, "method": {"search": "A learned potential (OrbMol-v2), with a correction for the solvent that we fitted to DFT, searched at random for the complexes, intermediates and saddles, with protons passing directly or by way of the other molecules. It kept only paths on which the named etchant breaks the named bond, though a water may bind the centre too, and which leave the cluster's other bonds whole. So an attack by another of the molecules, on another bond or on a capping group may be faster. Most of that search ran on a quicker network that we taught to copy the potential, which then refined the lowest. All structures are closed shells, so no path by way of radicals, or of the solid's own electrons and holes, was searched.", "structures_and_vibrations": "B3LYP-D4 in PySCF, in a C-PCM continuum of water with SMD's radii (but at least 2 Å for metals), then converged the lowest candidates, followed each saddle downhill to both its ends by relaxations in short steps, and gave the vibrations, by differences of its forces. Its basis is def2-SVP on H to F, and def2-TZVP on heavier atoms without the main groups' f functions, with diffuse functions on N, chalcogens and halogens. Every structure, vibration and energy here is from DFT or beyond. ", "energies": "Final energies are single points by PySCF, in the def2-TZVPD basis with density fitting, in SMD's continuum of water at 25 °C, with SMD18's radii for Br and I and at least 2 Å for each metal. Elements past Kr have def2's scalar-relativistic core potentials, and there is no other relativity, no spin–orbit coupling and no counterpoise correction. The second continuum is C-PCM, with 1.2 times the van der Waals radii (1.32 Å for H, and at least 2.4 Å for metals) and no surface tensions. The values in a vacuum are on the same structures. There most ions with two or more negative charges don't bind their last electrons, which only the basis holds in. CCSD(T) is a composite estimate of its basis limit in a vacuum, with ωB97M-V's solvation energy added: Hartree–Fock in quadruple zeta, MP2's correlation extrapolated from triple and quadruple zeta (both by PySCF), and Psi4's DLPNO-CCSD(T) less its local MP2 in triple zeta, with its normal cut-offs, but for a tight one on pairs and looser ones on triples. The bases are jun-cc-pV(n+d)Z for H, B to F and Al to Cl, cc-pwCVnZ for the d block, and aug-cc-pwCVnZ less its highest diffuse shell for the heavier p block, with core potentials from Cu on. The d block's outer cores and the heavier p block's d shells are correlated, and other cores are frozen. On 14 small reactions of ours, the local approximation was 0.014 eV (0.6% of their mean size) from canonical CCSD(T) on average, and at most 0.04 eV (3%), and bound every complex a little too weakly.", "charges_and_bond_orders": "Charges, Wiberg's bond orders (both in intrinsic atomic orbitals) and frontier levels are ωB97M-V's in SMD. Atoms are numbered by their lines in that point's own structure, and angles are in degrees.", "free_energies": "A free energy adds to each method's energy the zero-point and thermal terms of a rigid rotor and harmonic oscillator, with Grimme's free-rotor entropy for soft modes, at 1 mol/L. Each state is the lowest arrangement that was found for it, with no symmetry number or entropy of conformers, so values are for one bond. Changes of conformer and of hydrogen bonds, the moves of protons away from an intermediate's centre or within the reactants' and products' complexes, and a metal's uptake of water are all taken to be fast.", "barriers_and_rates": "The barrier is the largest rise in free energy along the path, from the separate reactants, their complex, or any intermediate that is reached before that rise's top. B3LYP-D4, with estimated thermal terms, judges which minima off the path are so reached. But where such a minimum seemed deep enough to raise the barrier, and its way in lay within about 30 kJ/mol of that top, ωB97M-V at 25 °C settles it for all methods. Every method's barrier is along the path that is lowest by ωB97M-V, which needn't be its own lowest. Rates are Eyring's, with no tunnelling or recrossing. The continuum is that of pure water at 25 °C at every temperature, which is a rough stand-in for a hot or concentrated bath, and its own entropy is counted in the energy. Bringing molecules together costs a gas's entropy here, so a barrier from the separate reactants probably grows too fast with temperature, by roughly 15 kJ/mol in 100 K, and these rates give no reliable activation energy."}, "known_errors": "These calculations missed their check against measurements, in every method. On 31 measured rates of molecules in water, ωB97M-V's barriers are 13 kJ/mol (17%) off on average, which is over a hundredfold in rate. It orders 49 of 53 clearly different pairs of molecules' rates rightly, but its differences are about as far off as the measured ones are large. Against 19 etch rates of Si, Ge and their compounds, each taken as one site's barrier, it's 27 kJ/mol (30%) off, and orders only 16 of 21 clear pairs rightly, so it doesn't predict selectivities. Its 22 activation energies are 30 kJ/mol (51%) too low on average. No molecule tested an oxidation, fluoride's attack on Si, or any bond of Si or Ge but Si–O, and nothing tested HfO₂, ZrO₂, a low-k film or any III–V compound but AlN. For bonds of Ge, ωB97M-V rightly makes SiGe slower than Si in TMAH, but with a barrier 40 kJ/mol (46%) too high. That of Ge in H₂O₂ is 57 (83%) too high, which wrongly makes it slower than Si there, though it really etches far faster. In our own tests, three new searches in place of the one, with an earlier and less thorough way of following them up, moved 102 barriers by 4 kJ/mol (6%) on average, 13 of them by over 10, and by at most 26. Converging and vibrating the structures again in a triple-zeta basis on every atom moved 21 smaller cases' barriers by 1.2 kJ/mol (1.4%) on average, and by at most 4. The forces leave out the grid's response. Adding it, on a finer grid, moved 34 structures' free energies by 0.3 kJ/mol on average (0.4% of a typical barrier), and by at most 3.", "separate_reactants": {"about": "The zero of every level is the cluster alone at 1 mol/L, and the etchant together with its waters at 1 mol/L, each in the continuum.", "cluster": {"centre": "Si2", "centre's_charge": 1.18, "centre's_neighbours": [{"atoms": "Si2–Ge5", "group": "GeH₃, which leaves", "length_ang": 2.391, "bond_order": 0.94, "charge": 0.19}, {"atoms": "Si2–O1", "group": "OH", "length_ang": 1.651, "bond_order": 0.79, "charge": -0.9, "hydrogen_bonds_accepted": 0, "angle_from_the_leaving_atom": 107}, {"atoms": "Si2–F3", "group": "F", "length_ang": 1.643, "bond_order": 0.59, "charge": -0.6, "hydrogen_bonds_accepted": 0, "angle_from_the_leaving_atom": 107}, {"atoms": "Si2–Ge4", "group": "GeH₃", "length_ang": 2.397, "bond_order": 0.93, "charge": 0.17, "angle_from_the_leaving_atom": 117}], "highest_filled_eV": -9.222, "lowest_empty_eV": 0.92}, "etchant_with_its_waters": {"molecules": "HF + 3 H₂O", "highest_filled_eV": -11.694}}, "mechanism": "associative: the centre takes a new group, and the bond breaks afterwards", "lowest_path_found": [{"point": "the reactants' complex", "molecules": "Ge₂SiH₇OF + HF + 3 H₂O", "free_energy_at_25_C_kJ_per_mol": {"ωB97M-V": 18.9, "PBE0-D3(BJ)": 13.7, "r²SCAN-D4": 14.0, "LC-ωPBE-D3(BJ)": 16.5, "ωB97M-V in C-PCM": 27.6}, "energy_without_thermal_terms_by_ωB97M-V_kJ_per_mol": -36.7, "centre": "Si2", "centre's_charge": 1.18, "centre's_neighbours": [{"atoms": "Si2–Ge5", "group": "GeH₃, which leaves", "length_ang": 2.394, "bond_order": 0.94, "charge": 0.18}, {"atoms": "Si2–O1", "group": "OH", "length_ang": 1.645, "bond_order": 0.79, "charge": -0.9, "hydrogen_bonds_accepted": 1, "angle_from_the_leaving_atom": 108}, {"atoms": "Si2–F3", "group": "F", "length_ang": 1.641, "bond_order": 0.59, "charge": -0.59, "hydrogen_bonds_accepted": 0, "angle_from_the_leaving_atom": 107}, {"atoms": "Si2–Ge4", "group": "GeH₃", "length_ang": 2.399, "bond_order": 0.93, "charge": 0.16, "angle_from_the_leaving_atom": 115}]}, {"point": "saddle 1", "what": "Between the two ends of its descents, Si2–F6 forms, H21 moves from F6 to O8 and H23 moves from O8 to O9.", "unstable_mode_per_cm": "144i", "that_mode_mostly_changes": ["Si2–F6", "F6–H21"], "free_energy_at_25_C_kJ_per_mol": {"ωB97M-V": 38.8, "PBE0-D3(BJ)": 40.2, "r²SCAN-D4": 33.7, "LC-ωPBE-D3(BJ)": 39.4, "ωB97M-V in C-PCM": 44.4}, "energy_without_thermal_terms_by_ωB97M-V_kJ_per_mol": -17.8, "centre": "Si2", "centre's_charge": 1.19, "centre's_neighbours": [{"atoms": "Si2–Ge5", "group": "GeH₃, which leaves", "length_ang": 2.396, "bond_order": 0.92, "charge": 0.16}, {"atoms": "Si2–O1", "group": "OH", "length_ang": 1.679, "bond_order": 0.71, "charge": -0.87, "hydrogen_bonds_accepted": 1, "angle_from_the_leaving_atom": 117}, {"atoms": "Si2–F3", "group": "F", "length_ang": 1.673, "bond_order": 0.54, "charge": -0.63, "hydrogen_bonds_accepted": 0, "angle_from_the_leaving_atom": 99}, {"atoms": "Si2–Ge4", "group": "GeH₃", "length_ang": 2.389, "bond_order": 0.92, "charge": 0.19, "angle_from_the_leaving_atom": 120}, {"atoms": "Si2–F6", "group": "F", "length_ang": 2.247, "bond_order": 0.18, "charge": -0.63, "hydrogen_bonds_accepted": 1, "angle_from_the_leaving_atom": 83}], "other_changing_bonds": [{"atoms": "F6–H21", "length_ang": 1.265, "bond_order": 0.3}, {"atoms": "O8–H21", "length_ang": 1.106, "bond_order": 0.53}, {"atoms": "O8–H23", "length_ang": 1.039, "bond_order": 0.63}, {"atoms": "O9–H23", "length_ang": 1.499, "bond_order": 0.21}]}, {"point": "intermediate 1", "what": "an adduct", "molecules": "Ge₂SiH₇OF₂⁻ + H₃O⁺ + 2 H₂O", "free_energy_at_25_C_kJ_per_mol": {"ωB97M-V": 25.4, "PBE0-D3(BJ)": 27.9, "r²SCAN-D4": 21.8, "LC-ωPBE-D3(BJ)": 28.5, "ωB97M-V in C-PCM": 34.3}, "energy_without_thermal_terms_by_ωB97M-V_kJ_per_mol": -39.3, "centre": "Si2", "centre's_charge": 1.25, "centre's_neighbours": [{"atoms": "Si2–Ge5", "group": "GeH₃, which leaves", "length_ang": 2.401, "bond_order": 0.9, "charge": 0.15}, {"atoms": "Si2–O1", "group": "OH", "length_ang": 1.715, "bond_order": 0.65, "charge": -0.84, "hydrogen_bonds_accepted": 1, "angle_from_the_leaving_atom": 119}, {"atoms": "Si2–F3", "group": "F", "length_ang": 1.774, "bond_order": 0.42, "charge": -0.63, "hydrogen_bonds_accepted": 1, "angle_from_the_leaving_atom": 91}, {"atoms": "Si2–Ge4", "group": "GeH₃", "length_ang": 2.403, "bond_order": 0.89, "charge": 0.14, "angle_from_the_leaving_atom": 124}, {"atoms": "Si2–F6", "group": "F", "length_ang": 1.757, "bond_order": 0.45, "charge": -0.66, "hydrogen_bonds_accepted": 0, "angle_from_the_leaving_atom": 89}]}, {"point": "saddle 2", "what": "Between the two ends of its descents, Si2–Ge5 breaks.", "unstable_mode_per_cm": "67i", "that_mode_mostly_changes": ["Si2–Ge5"], "free_energy_at_25_C_kJ_per_mol": {"ωB97M-V": 57.1, "PBE0-D3(BJ)": 64.3, "r²SCAN-D4": 56.3, "LC-ωPBE-D3(BJ)": 79.7, "ωB97M-V in C-PCM": 64.5}, "energy_without_thermal_terms_by_ωB97M-V_kJ_per_mol": 7.7, "centre": "Si2", "centre's_charge": 1.59, "centre's_neighbours": [{"atoms": "Si2–Ge5", "group": "GeH₃, which leaves", "length_ang": 3.361, "bond_order": 0.17, "charge": -0.38}, {"atoms": "Si2–O1", "group": "OH", "length_ang": 1.652, "bond_order": 0.72, "charge": -0.86, "hydrogen_bonds_accepted": 1, "angle_from_the_leaving_atom": 76}, {"atoms": "Si2–F3", "group": "F", "length_ang": 1.64, "bond_order": 0.58, "charge": -0.58, "hydrogen_bonds_accepted": 1, "angle_from_the_leaving_atom": 175}, {"atoms": "Si2–Ge4", "group": "GeH₃", "length_ang": 2.372, "bond_order": 0.93, "charge": 0.19, "angle_from_the_leaving_atom": 78}, {"atoms": "Si2–F6", "group": "F", "length_ang": 1.617, "bond_order": 0.62, "charge": -0.58, "hydrogen_bonds_accepted": 0, "angle_from_the_leaving_atom": 81}]}, {"point": "intermediate 2", "what": "an intermediate with the bond broken and a new group on the centre", "molecules": "GeSiH₄OF₂ + GeH₃⁻ + H₃O⁺ + 2 H₂O", "free_energy_at_25_C_kJ_per_mol": {"ωB97M-V": 42.0, "PBE0-D3(BJ)": 42.7, "r²SCAN-D4": 33.9, "LC-ωPBE-D3(BJ)": 61.3, "ωB97M-V in C-PCM": 53.6}, "energy_without_thermal_terms_by_ωB97M-V_kJ_per_mol": -4.6, "centre": "Si2", "centre's_charge": 1.65, "centre's_neighbours": [{"atoms": "Si2–Ge5", "group": "GeH₃, which leaves", "length_ang": 4.352, "bond_order": 0, "charge": -0.3}, {"atoms": "Si2–O1", "group": "OH", "length_ang": 1.618, "bond_order": 0.81, "charge": -0.89, "hydrogen_bonds_accepted": 1, "angle_from_the_leaving_atom": 35}, {"atoms": "Si2–F3", "group": "F", "length_ang": 1.619, "bond_order": 0.62, "charge": -0.59, "hydrogen_bonds_accepted": 0, "angle_from_the_leaving_atom": 96}, {"atoms": "Si2–Ge4", "group": "GeH₃", "length_ang": 2.375, "bond_order": 0.93, "charge": 0.18, "angle_from_the_leaving_atom": 146}, {"atoms": "Si2–F6", "group": "F", "length_ang": 1.618, "bond_order": 0.62, "charge": -0.59, "hydrogen_bonds_accepted": 0, "angle_from_the_leaving_atom": 81}]}, {"point": "saddle 3", "what": "Between the two ends of its descents, H10 moves from O7 to O1 and H21 moves from O1 to Ge5.", "unstable_mode_per_cm": "658i", "that_mode_mostly_changes": ["O1–H21", "Ge5–H21"], "free_energy_at_25_C_kJ_per_mol": {"ωB97M-V": 38.7, "PBE0-D3(BJ)": 36.5, "r²SCAN-D4": 25.0, "LC-ωPBE-D3(BJ)": 54.3, "ωB97M-V in C-PCM": 48.1}, "energy_without_thermal_terms_by_ωB97M-V_kJ_per_mol": 1.0, "note": "By ωB97M-V, with the thermal terms, it lies under a neighbouring minimum, and so is no barrier from that side.", "centre": "Si2", "centre's_charge": 1.64, "centre's_neighbours": [{"atoms": "Si2–Ge5", "group": "GeH₃, which leaves", "length_ang": 4.27, "bond_order": 0, "charge": -0.19}, {"atoms": "Si2–O1", "group": "OH", "length_ang": 1.607, "bond_order": 0.85, "charge": -0.92, "hydrogen_bonds_accepted": 1, "angle_from_the_leaving_atom": 35}, {"atoms": "Si2–F3", "group": "F", "length_ang": 1.622, "bond_order": 0.61, "charge": -0.59, "hydrogen_bonds_accepted": 0, "angle_from_the_leaving_atom": 82}, {"atoms": "Si2–Ge4", "group": "GeH₃", "length_ang": 2.376, "bond_order": 0.93, "charge": 0.17, "angle_from_the_leaving_atom": 147}, {"atoms": "Si2–F6", "group": "F", "length_ang": 1.622, "bond_order": 0.61, "charge": -0.59, "hydrogen_bonds_accepted": 0, "angle_from_the_leaving_atom": 96}], "other_changing_bonds": [{"atoms": "O1–H10", "length_ang": 1.536, "bond_order": 0.17}, {"atoms": "O1–H21", "length_ang": 1.155, "bond_order": 0.47}, {"atoms": "Ge5–H21", "length_ang": 1.939, "bond_order": 0.43}, {"atoms": "O7–H10", "length_ang": 1.024, "bond_order": 0.65}]}, {"point": "the products' complex", "molecules": "GeSiH₄OF₂ + GeH₄ + 3 H₂O", "free_energy_at_25_C_kJ_per_mol": {"ωB97M-V": -95.0, "PBE0-D3(BJ)": -77.3, "r²SCAN-D4": -90.0, "LC-ωPBE-D3(BJ)": -85.9, "ωB97M-V in C-PCM": -91.1}, "energy_without_thermal_terms_by_ωB97M-V_kJ_per_mol": -139.5, "centre": "Si2", "centre's_charge": 1.65, "centre's_neighbours": [{"atoms": "Si2–Ge5", "group": "GeH₄, which leaves", "length_ang": 4.309, "bond_order": 0, "charge": 0.38}, {"atoms": "Si2–O1", "group": "OH", "length_ang": 1.61, "bond_order": 0.83, "charge": -0.91, "hydrogen_bonds_accepted": 1}, {"atoms": "Si2–F3", "group": "F", "length_ang": 1.621, "bond_order": 0.62, "charge": -0.59, "hydrogen_bonds_accepted": 0}, {"atoms": "Si2–Ge4", "group": "GeH₃", "length_ang": 2.372, "bond_order": 0.93, "charge": 0.18}, {"atoms": "Si2–F6", "group": "F", "length_ang": 1.619, "bond_order": 0.62, "charge": -0.58, "hydrogen_bonds_accepted": 0}]}], "barrier": {"at_25_C_kJ_per_mol": {"ωB97M-V": 57.1, "PBE0-D3(BJ)": 64.3, "r²SCAN-D4": 56.3, "LC-ωPBE-D3(BJ)": 79.7}, "range_over_the_methods_kJ_per_mol": 23.4, "that_range_as_percent_of_ωB97M-V's_barrier": 41, "by_ωB97M-V_it_runs": "from the separate reactants to saddle 2", "its_parts_by_ωB97M-V_kJ_per_mol": {"energy_in_a_vacuum": 94.5, "the_continuum": -86.8, "zero_point_energy": 3.0, "thermal_enthalpy": 2.3, "minus_T_times_entropy": 44.0}, "the_same_rise_by_the_structures'_B3LYP-D4_kJ_per_mol": 74.5}, "rates": [{"celsius": 25, "barrier_by_ωB97M-V_kJ_per_mol": 57.1, "log10_of_the_rate_per_second_with_1_mol_per_L_of_etchant": {"ωB97M-V": 2.8, "PBE0-D3(BJ)": 1.5, "r²SCAN-D4": 2.9, "LC-ωPBE-D3(BJ)": -1.2, "ωB97M-V in C-PCM": 1.5}, "log10_of_the_dilute_rate_constant_from_the_separate_reactants_by_ωB97M-V_L_per_mol_s": 2.8}, {"celsius": 80, "barrier_by_ωB97M-V_kJ_per_mol": 66.2, "log10_of_the_rate_per_second_with_1_mol_per_L_of_etchant": {"ωB97M-V": 3.1, "PBE0-D3(BJ)": 2.0, "r²SCAN-D4": 3.2, "LC-ωPBE-D3(BJ)": -0.3, "ωB97M-V in C-PCM": 2.0}}], "other_minima": [{"point": "intermediate 3", "what": "an adduct", "molecules": "Ge₂SiH₈OF₂ + 3 H₂O", "free_energy_at_25_C_kJ_per_mol": {"ωB97M-V": 13.6, "PBE0-D3(BJ)": 21.2, "r²SCAN-D4": 18.2, "LC-ωPBE-D3(BJ)": 19.6, "ωB97M-V in C-PCM": 15.2}, "energy_without_thermal_terms_by_ωB97M-V_kJ_per_mol": -42.5, "centre": "Si2", "centre's_charge": 1.22, "centre's_neighbours": [{"atoms": "Si2–Ge5", "group": "GeH₃, which leaves", "length_ang": 2.394, "bond_order": 0.93, "charge": 0.17}, {"atoms": "Si2–O1", "group": "OH₂", "length_ang": 2.162, "bond_order": 0.26, "charge": -0.74, "hydrogen_bonds_accepted": 0, "angle_from_the_leaving_atom": 87}, {"atoms": "Si2–F3", "group": "F", "length_ang": 1.689, "bond_order": 0.52, "charge": -0.63, "hydrogen_bonds_accepted": 0, "angle_from_the_leaving_atom": 98}, {"atoms": "Si2–Ge4", "group": "GeH₃", "length_ang": 2.392, "bond_order": 0.93, "charge": 0.18, "angle_from_the_leaving_atom": 125}, {"atoms": "Si2–F6", "group": "F", "length_ang": 1.643, "bond_order": 0.6, "charge": -0.59, "hydrogen_bonds_accepted": 0, "angle_from_the_leaving_atom": 115}], "imaginary_modes_counted_as_real_per_cm": ["10i"]}], "net_reaction": {"about": "That bond's reaction with the neutral reagent, between separate molecules in the continuum with no explicit water, each at 1 mol/L but for water, which is pure. Against eight measured equilibria, ωB97M-V's net reactions are 28 kJ/mol (109%) too favourable for the four in which HF replaces a borate's OH, and 6 (47%) off on average for the rest. Against the NBS tables (Wagman et al., J. Phys. Chem. Ref. Data 11, Suppl. 2, 1982), ωB97M-V in SMD hydrates a lone HF 14 kJ/mol (43%) too weakly, and a water 4 kJ/mol (16%) too strongly, which by itself makes the side with HF too high.", "smiles": "F + O[Si](F)([GeH3])[GeH3] >> O[Si](F)(F)[GeH3] + [GeH4]", "free_energy_at_25_C_kJ_per_mol": {"ωB97M-V": -142.8, "PBE0-D3(BJ)": -124.4, "r²SCAN-D4": -140.6, "LC-ωPBE-D3(BJ)": -132.5, "CCSD(T)": -139.1, "ωB97M-V in C-PCM": -143.5}, "energy_without_thermal_terms_by_ωB97M-V_kJ_per_mol": -135.1}, "other_saddles_or_held_points": {"about": "These are the structures' own B3LYP-D4 energies, with no thermal terms, above the reactants' complex. None is on the paths above.", "list": [{"between": ["the reactants' complex", "intermediate 3"], "is_a_saddle": true, "energy_kJ_per_mol": 43.2, "changing_bonds_ang": ["Si–F 2.23", "F–H 1.30", "O–H 1.09"]}, {"between": ["intermediate 3", "intermediate 2"], "is_a_saddle": true, "energy_kJ_per_mol": 76.2, "changing_bonds_ang": ["O–H 1.53", "Si–Ge 3.51", "O–H 1.03"]}]}, "starts_in_the_search": 8815, "series": ["Si(GeH₃)–GeH₃, with OH or F on the centre, in which what changes is the number of F groups on the centre", "Si(GeH₃)(OH)F–GeH₃ with each etchant"], "structures_ang": {"the separate cluster": ["O -0.733 1.894 -0.470", "Si 0.083 0.459 -0.514", "F 0.905 0.418 -1.935", "Ge -1.405 -1.421 -0.550", "Ge 1.706 0.531 1.242", "H -1.538 2.001 -1.001", "H -0.617 -2.720 -0.807", "H -2.462 -1.249 -1.660", "H -2.124 -1.539 0.808", "H 0.994 0.594 2.606", "H 2.611 1.770 1.087", "H 2.579 -0.737 1.195"], "the reactants' complex": ["O 0.322 0.989 -1.229", "Si 1.558 0.114 -0.585", "F 2.953 0.744 -1.178", "Ge 1.651 0.325 1.803", "Ge 1.393 -2.132 -1.397", "F -2.326 1.223 1.770", "O -1.938 -0.511 -1.796", "O -2.095 -0.979 0.830", "O -0.767 2.870 0.252", "H -1.679 -1.274 -2.337", "H 0.472 -0.447 2.428", "H 2.965 -0.280 2.337", "H 1.569 1.800 2.244", "H 1.062 -2.152 -2.903", "H 0.273 -2.864 -0.634", "H 2.718 -2.885 -1.166", "H -0.064 1.748 -0.691", "H -2.040 -0.887 -0.165", "H -1.132 0.052 -1.748", "H -1.245 -1.359 1.109", "H -2.218 0.276 1.374", "H -0.101 3.285 0.823", "H -1.332 2.345 0.861"], "saddle 1": ["O 0.486 -0.161 -1.705", "Si -1.006 -0.583 -1.062", "F -1.072 -2.073 -1.820", "Ge -2.912 0.516 -1.993", "Ge -1.042 -1.315 1.219", "F -0.785 1.450 -0.131", "O 2.701 -1.313 -0.491", "O 0.691 1.880 1.674", "O 2.847 0.562 1.447", "H 0.722 0.762 -1.522", "H -3.702 -0.401 -2.957", "H -2.491 1.775 -2.782", "H -3.882 0.962 -0.879", "H 0.378 -1.331 1.826", "H -1.607 -2.750 1.331", "H -1.914 -0.399 2.102", "H 2.816 -0.139 0.738", "H 1.911 -1.000 -0.989", "H 2.435 -2.165 -0.113", "H 0.266 1.580 2.496", "H 0.001 1.672 0.835", "H 3.591 1.138 1.214", "H 1.566 1.331 1.563"], "intermediate 1": ["O -0.482 -1.558 0.337", "Si -1.329 -0.185 -0.244", "F -0.977 0.600 1.307", "Ge -0.031 1.448 -1.436", "Ge -3.692 -0.014 0.150", "F -1.664 -1.022 -1.751", "O 1.933 -1.213 1.152", "O 3.283 -0.628 -0.966", "O 1.433 0.949 2.425", "H 0.976 -1.406 0.836", "H 1.017 0.764 -2.358", "H -0.903 2.309 -2.382", "H 0.756 2.436 -0.540", "H -4.356 -1.415 0.176", "H -4.396 0.763 -0.991", "H -4.085 0.690 1.471", "H 3.600 -1.409 -1.450", "H 1.855 -0.340 1.691", "H 2.482 -1.005 0.315", "H -0.504 -2.301 -0.287", "H 2.680 -0.177 -1.583", "H 0.518 0.988 2.061", "H 1.887 1.728 2.066"], "saddle 2": ["O 0.000 -0.473 0.090", "Si -0.799 0.890 0.574", "F -0.169 1.947 -0.510", "Ge -3.156 1.096 0.404", "Ge -1.844 -1.473 2.724", "F -0.164 1.487 1.935", "O 1.325 1.557 -2.929", "O 1.684 -0.757 -1.897", "O 4.080 -0.994 -1.007", "H -0.283 -1.242 0.632", "H -3.754 1.237 1.811", "H -3.525 2.334 -0.442", "H -3.697 -0.172 -0.276", "H -1.141 -2.751 3.379", "H -3.312 -2.096 2.706", "H -2.026 -0.678 4.095", "H 4.173 -0.645 -0.105", "H 0.829 1.978 -2.203", "H 2.130 2.090 -3.032", "H 2.635 -0.857 -1.525", "H 1.608 0.160 -2.360", "H 4.356 -1.924 -0.946", "H 1.049 -0.714 -1.115"], "intermediate 2": ["O 0.989 0.024 0.547", "Si 1.407 1.334 1.399", "F 2.947 1.192 1.878", "Ge 1.053 3.361 0.214", "Ge 0.488 -2.914 1.629", "F 0.609 1.324 2.807", "O -0.298 -0.164 -1.708", "O -1.375 -2.481 -1.568", "O -2.080 1.692 -1.710", "H 0.229 -0.059 -0.851", "H 1.768 4.513 0.935", "H 1.602 3.202 -1.212", "H -0.459 3.637 0.165", "H -0.457 -3.767 0.653", "H 1.584 -4.052 1.805", "H -0.332 -3.242 2.951", "H -1.123 -3.059 -2.307", "H -0.738 -1.096 -1.676", "H -1.029 0.554 -1.704", "H -1.024 -2.926 -0.766", "H 0.879 -0.943 0.970", "H -1.743 2.444 -1.193", "H -2.899 1.428 -1.260"], "saddle 3": ["O 0.639 -0.530 0.719", "Si 2.203 -0.693 0.387", "F 2.979 0.681 0.763", "Ge 2.674 -1.323 -1.855", "Ge -0.645 0.860 3.163", "F 2.873 -1.749 1.420", "O -1.390 -0.684 -0.832", "O -0.725 0.507 -3.024", "O -3.226 0.571 0.466", "H -0.563 -0.653 -0.229", "H 4.162 -1.682 -2.003", "H 1.805 -2.535 -2.230", "H 2.339 -0.143 -2.785", "H -0.152 2.279 3.653", "H -0.805 0.162 4.571", "H -2.177 1.239 2.945", "H -0.822 1.472 -2.967", "H -1.149 -0.190 -1.694", "H -2.130 -0.162 -0.348", "H 0.225 0.361 -3.171", "H 0.217 -0.022 1.667", "H -2.845 0.825 1.331", "H -3.486 1.410 0.051"], "the products' complex": ["O 1.087 -0.115 0.958", "Si 1.785 -1.389 0.264", "F 3.288 -1.563 0.844", "Ge 0.542 -3.386 0.571", "Ge -1.238 0.390 -2.239", "F 2.064 -1.081 -1.300", "O -1.622 0.334 1.493", "O 1.471 2.386 0.468", "O -1.188 2.931 0.654", "H -2.489 1.207 -1.867", "H -0.889 -3.172 0.057", "H 1.218 -4.527 -0.207", "H 0.515 -3.721 2.071", "H 0.019 1.238 -1.996", "H -1.312 -0.003 -3.727", "H -1.184 -0.882 -1.379", "H -1.448 2.019 0.935", "H -0.695 0.055 1.326", "H 0.527 2.694 0.525", "H 1.317 0.860 0.770", "H 1.941 2.853 1.175", "H -2.145 -0.156 0.839", "H -1.564 3.031 -0.234"], "intermediate 3": ["O -0.489 -0.581 0.856", "Si -1.466 -1.029 -1.019", "F -2.286 -1.523 -2.410", "Ge -3.227 0.281 -0.070", "Ge 0.483 -0.139 -2.090", "F -1.299 -2.558 -0.441", "O 3.000 0.632 1.386", "O 1.831 -1.847 1.347", "O 0.540 1.939 1.100", "H -0.199 0.358 0.972", "H -4.345 0.575 -1.094", "H -3.858 -0.465 1.127", "H -2.686 1.628 0.453", "H 0.614 1.368 -1.787", "H 0.421 -0.307 -3.625", "H 1.765 -0.829 -1.581", "H 2.359 -1.009 1.335", "H 3.552 0.827 0.614", "H 2.189 1.174 1.264", "H 2.117 -2.334 0.559", "H 0.330 -1.125 1.032", "H 0.233 2.536 1.801", "H 0.421 2.430 0.271"]}, "run_times": ["search by a learned potential (OrbMol-v2) plus a model of solvation, 3 runs (11 to 23 atoms): 122 to 1,088 s each on 16 vCPUs (AMD EPYC).", "convergence of saddles, with the descents to their ends, by B3LYP-D4 in C-PCM water, in PySCF, 6 runs (23 atoms): 409 to 994 s each on 8 vCPUs (AMD EPYC).", "relaxation of the lowest candidates by B3LYP-D4 in C-PCM water, in PySCF, 5 runs (23 atoms): 298 to 603 s each on 8 vCPUs (AMD EPYC, Intel Xeon).", "vibrations by B3LYP-D4 in C-PCM water, in PySCF, 9 runs (12 to 23 atoms): 107 to 1,069 s each on 16 vCPUs (AMD EPYC, Intel Xeon).", "def2-TZVPD single points in PySCF, in four functionals in SMD water, and in ωB97M-V also in C-PCM and a vacuum, 15 runs (2 to 23 atoms): 11 to 797 s each on 4 vCPUs (AMD EPYC, Intel Xeon).", "relaxation of the lowest candidates by B3LYP-D4 in C-PCM water, in PySCF, 5 runs (2 to 12 atoms): 12 to 159 s each on 4 vCPUs (AMD EPYC, Intel Xeon).", "vibrations by B3LYP-D4 in C-PCM water, in PySCF, 4 runs (2 to 11 atoms): 7 to 113 s each on 4 vCPUs (AMD EPYC).", "search by a learned potential (OrbMol-v2) plus a model of solvation, 3 runs (2 to 9 atoms): 11 to 170 s each on 4 vCPUs (AMD EPYC)."]}